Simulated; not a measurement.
{"material": "amorphous SiO₂/largely crystalline HfO₂ with an oxide layer of 50% Ge and 50% V, at 3.6×10¹⁴ cations/cm²", "family": "thinner and thicker dipole layers between amorphous silica and largely crystalline hafnia", "design": {"dopant": "V", "codopant": "Ge", "share": 50, "cations": 4}, "added_cations_1e14_per_cm2": {"Ge": 1.81, "V": 1.81}, "method": "Learned potentials made this structure. NEP89 quenched the two films, and PET-MAD relaxed them, and then, with every mass set to 25 u, melted the middle of the stack at 5000 K, held it at 3200 K for 4.5 ps, cooled it to 1400 K in 9 ps and then to 100 K, and relaxed it. r²SCAN at 500 eV (PAW, Γ point, dipole correction) then relaxed it for up to 12 steps, towards 0.12 eV/Å. Atoms tagged 0 stayed where the potentials put them, and those tagged 2 moved as one body. The undoped stacks' and crystalline oxides' values were calculated beforehand in the DFT code, with the same PAW files. A threshold shift is the vacuum step of a blank, which is the same stack with a layer of HfO₂, less this stack's. The blank's layer has as many cations as this one. What HSE06 adds to the blank is taken from a blank with eight. No cell was tested for whether bonds still join the silica to the hafnia.", "check_against_measurements": "At this dose the method failed its check. With La, Al and Y, mean shifts from the blank were 0.165 V off, where predicting no shift gives 0.166, though the three came out in the measured order. From the stack with no layer, which wasn't the check's zero, they were 0.05 V off. The measured values were interpolated or scaled from other doses, and the other elements and quantities are unchecked at this one. No measured shift was compared for Ge. No measured shift was compared for V.", "limits": "There is no silicon channel, gate metal or fixed charge, and the layer was put at the interface by hand. The potentials have no explicit long-range electrostatics. PET-MAD's energies favour large dipoles more than r²SCAN's do, so it probably exaggerates differences between layers. The slab's free faces can set its gap. The melt's height is fixed by an assumed volume for each oxide, which the added thickness mostly repeats.", "note": "This is one small glass. Its step scatters from glass to glass by 0.6 to 1.2 V, depending on the layer, so only the mean of many is a prediction. A state's shares are as the DFT code divides it among the atoms, and another division would give other shares.", "zero_of_the_shifts": "The blank only adds HfO₂ to HfO₂, which should shift nothing, yet its vacuum step lies 0.21 ± 0.05 V from that of the stack with no layer, for an unknown cause. So the zero of these shifts is unsure by about that much, and those from the blank were mostly more negative than the measured ones. This layer's mean shift is negative from the blank and positive from the stack with no layer, so the calculation doesn't show which way it moves a threshold.", "threshold_shift_of_all_cells_V": {"mean": -0.14, "standard_error": 0.072, "cells": 121, "mean_from_the_stack_with_no_layer": 0.063}, "r2SCAN": {"vacuum_step_hafnia_less_silica_eV": -1.33, "slab_gap_eV": 1.774, "highest_filled_state_shares": {"O": 0.94, "Si": 0.0, "Hf": 0.05, "Ge": 0.0, "V": 0.0}, "lowest_empty_state_shares": {"O": 0.28, "Si": 0.0, "Hf": 0.02, "Ge": 0.01, "V": 0.69}, "threshold_shift_V": 0.157, "largest_force_left_eV_per_angstrom": 0.09, "dopants": {"Ge": {"effective_coordination_number": 3.95, "oxygen_bond_angstrom": 1.754, "share_of_its_oxygens_on_Si": 0.12, "share_of_its_oxygens_on_Hf": 0.62}, "V": {"effective_coordination_number": 4.1, "oxygen_bond_angstrom": 1.733, "share_of_its_oxygens_on_Si": 0.11, "share_of_its_oxygens_on_Hf": 0.67}}, "Si_O_Si_bridges": 43, "oxygens_on_one_Si": 10, "O_O_bonds": 0}, "structure_from_the_learned_potentials": {"cell_angstrom": [10.5, 10.5, 28.0], "elements": "O Si O Si O O O Si O O Si Si O O Si Si O Si O Si O O O O O O Si O O Si Si O Si O O O O O O O O O Si O Si Si Si Si O O O O O O O O Si Si O O O O Si Si O O Si O O O O Si O O Hf O Hf O O O O O O O Hf Hf O Hf O O O O O O O O O O O Hf O Hf O O O Hf Hf O Hf O Hf O O O O Hf O O O O O Hf Hf Hf O Hf O Hf O O O O O Hf Hf O Hf Hf Hf O Hf O Hf O Ge O O O Ge O O V V O O O O", "tags": "1001101011100111000101100011100111001000000110010111100010001011001111101211211111111112221221112222222121112221222121212221111122212112222111221111111111111", "positions_angstrom": [[6.053, 1.342, 12.255], [8.084, 5.656, 6.525], [2.458, 1.23, 7.722], [1.376, 0.674, 12.392], [3.927, 5.842, 9.749], [4.621, 7.228, 5.43], [2.278, 2.944, 9.814], [8.967, 0.831, 7.11], [3.717, 7.086, 17.01], [5.499, 8.029, 10.213], [2.664, 3.187, 11.359], [7.81, 8.662, 6.727], [7.625, 8.585, 8.36], [8.496, 7.358, 10.332], [2.968, 6.092, 11.04], [6.47, 9.08, 9.439], [8.011, 5.58, 8.154], [2.859, 3.557, 5.692], [8.404, 7.239, 6.198], [5.464, 7.387, 11.714], [5.014, 1.647, 7.168], [6.547, 6.2, 11.68], [8.479, 5.024, 12.988], [6.356, 9.006, 6.095], [0.539, 3.223, 7.89], [4.599, 8.04, 7.894], [5.738, 2.518, 11.191], [8.732, 4.904, 10.449], [3.246, 7.283, 14.371], [5.016, 5.669, 5.844], [3.93, 6.607, 8.32], [7.306, 9.68, 10.685], [1.231, 7.395, 9.129], [2.368, 4.748, 11.7], [9.648, 1.973, 6.161], [4.716, 5.544, 7.422], [1.125, 0.54, 10.728], [10.43, 6.488, 8.878], [6.643, 5.344, 5.76], [5.637, 10.237, 8.683], [2.336, 6.854, 8.078], [2.965, 3.714, 7.304], [6.07, 1.26, 8.315], [6.765, 3.664, 11.566], [8.086, 5.585, 14.425], [10.417, 3.417, 6.371], [4.815, 8.59, 6.364], [8.505, 8.712, 11.223], [9.85, 0.458, 8.404], [9.796, 9.538, 10.823], [5.58, 8.491, 12.913], [1.894, 2.242, 12.406], [1.766, 7.092, 10.64], [3.967, 4.629, 5.097], [7.546, 1.38, 7.668], [0.984, 8.976, 8.969], [6.615, 1.372, 13.764], [3.644, 0.997, 6.579], [3.87, 9.921, 6.149], [9.304, 4.615, 6.14], [4.244, 2.987, 11.488], [1.226, 3.705, 5.389], [8.936, 6.117, 9.396], [7.628, 4.995, 11.629], [8.76, 9.914, 6.322], [3.258, 1.998, 5.333], [0.178, 10.211, 9.661], [6.508, 2.608, 17.138], [5.935, 2.143, 9.644], [1.264, 5.526, 14.94], [8.392, 8.344, 12.764], [2.073, 2.758, 8.256], [8.425, 4.471, 15.498], [3.279, 9.093, 21.081], [7.249, 8.379, 14.409], [8.346, 7.786, 19.196], [1.527, 7.979, 21.366], [1.907, 7.792, 19.016], [10.447, 3.304, 17.744], [4.604, 4.233, 15.467], [0.886, 8.02, 15.949], [4.958, 7.825, 19.184], [8.507, 0.104, 19.037], [5.339, 1.612, 14.772], [1.813, 8.979, 17.483], [3.353, 6.133, 18.879], [4.939, 2.076, 19.29], [10.278, 0.066, 22.469], [8.526, 4.164, 22.895], [5.025, 4.163, 22.903], [6.72, 7.698, 17.176], [8.529, 1.358, 22.844], [1.529, 9.418, 22.893], [7.912, 5.033, 18.247], [1.672, 4.984, 19.571], [8.661, 9.319, 15.768], [10.276, 9.093, 21.08], [8.526, 9.415, 22.895], [5.026, 6.606, 22.846], [3.278, 5.313, 22.471], [10.274, 1.316, 20.884], [3.279, 0.062, 22.472], [1.524, 6.607, 22.838], [9.172, 6.812, 14.804], [1.523, 1.359, 22.842], [10.148, 1.33, 18.639], [8.179, 9.102, 17.755], [6.723, 6.406, 14.519], [6.777, 0.064, 22.471], [3.28, 3.844, 21.08], [8.525, 2.728, 21.369], [6.355, 10.196, 17.794], [6.773, 3.844, 21.082], [3.279, 1.316, 20.889], [5.028, 9.414, 22.898], [8.412, 3.543, 17.164], [6.772, 6.567, 20.889], [0.296, 10.124, 17.847], [6.774, 9.095, 21.079], [2.45, 4.901, 17.225], [10.277, 6.566, 20.885], [8.526, 7.979, 21.369], [6.776, 5.312, 22.473], [3.815, 9.073, 14.122], [7.94, 2.206, 14.174], [9.113, 0.663, 14.798], [7.335, 10.431, 13.983], [4.931, 8.81, 17.251], [1.53, 4.165, 22.895], [3.278, 6.567, 20.888], [5.03, 1.357, 22.848], [5.066, 5.193, 18.811], [8.528, 6.604, 22.839], [3.285, 5.728, 15.555], [6.678, 6.405, 18.816], [10.278, 3.842, 21.08], [5.027, 7.976, 21.37], [1.529, 2.728, 21.368], [10.278, 5.313, 22.468], [9.162, 1.491, 16.672], [6.821, 1.336, 18.836], [8.431, 2.552, 19.158], [5.026, 2.726, 21.372], [6.776, 1.318, 20.888], [5.024, 2.691, 16.125], [5.519, 9.034, 15.325], [10.37, 5.925, 17.279], [3.226, 9.528, 16.087], [0.912, 4.699, 18.086], [2.541, 10.171, 12.973], [0.092, 0.6, 13.444], [0.155, 6.538, 15.686], [3.353, 1.41, 18.763], [1.712, 1.93, 19.064], [3.988, 6.815, 12.033], [3.692, 2.015, 17.106], [3.397, 10.241, 18.478]]}, "structure_after_r2SCAN": {"cell_angstrom": [10.5, 10.5, 28.0], "elements": "O Si O Si O O O Si O O Si Si O O Si Si O Si O Si O O O O O O Si O O Si Si O Si O O O O O O O O O Si O Si Si Si Si O O O O O O O O Si Si O O O O Si Si O O Si O O O O Si O O Hf O Hf O O O O O O O Hf Hf O Hf O O O O O O O O O O O Hf O Hf O O O Hf Hf O Hf O Hf O O O O Hf O O O O O Hf Hf Hf O Hf O Hf O O O O O Hf Hf O Hf Hf Hf O Hf O Hf O Ge O O O Ge O O V V O O O O", "tags": "1001101011100111000101100011100111001000000110010111100010001011001111101211211111111112221221112222222121112221222121212221111122212112222111221111111111111", "positions_angstrom": [[6.062, 1.346, 12.264], [8.084, 5.656, 6.525], [2.458, 1.23, 7.722], [1.506, 0.695, 12.347], [3.942, 5.859, 9.751], [4.621, 7.228, 5.43], [2.332, 2.957, 9.802], [8.967, 0.831, 7.11], [4.062, 7.208, 16.982], [5.554, 8.009, 10.225], [2.745, 3.237, 11.333], [7.81, 8.662, 6.727], [7.625, 8.585, 8.36], [8.506, 7.36, 10.33], [2.997, 6.126, 11.046], [6.486, 9.088, 9.444], [8.011, 5.58, 8.154], [2.859, 3.557, 5.692], [8.404, 7.239, 6.198], [5.526, 7.37, 11.729], [5.014, 1.647, 7.168], [6.568, 6.143, 11.704], [8.644, 5.105, 12.924], [6.356, 9.006, 6.095], [0.539, 3.223, 7.89], [4.599, 8.04, 7.894], [5.804, 2.541, 11.197], [8.757, 4.892, 10.415], [3.476, 7.43, 14.388], [5.016, 5.669, 5.844], [3.93, 6.607, 8.32], [7.335, 9.691, 10.681], [1.234, 7.397, 9.129], [2.389, 4.778, 11.685], [9.648, 1.973, 6.161], [4.716, 5.544, 7.422], [1.192, 0.54, 10.701], [10.43, 6.488, 8.878], [6.643, 5.344, 5.76], [5.637, 10.237, 8.683], [2.336, 6.854, 8.078], [2.965, 3.714, 7.304], [6.07, 1.26, 8.315], [6.899, 3.611, 11.625], [8.376, 5.663, 14.387], [10.417, 3.417, 6.371], [4.815, 8.59, 6.364], [8.544, 8.726, 11.203], [9.85, 0.458, 8.404], [9.822, 9.57, 10.811], [5.706, 8.478, 12.914], [2.028, 2.253, 12.375], [1.789, 7.117, 10.636], [3.967, 4.629, 5.097], [7.546, 1.38, 7.668], [0.984, 8.976, 8.969], [6.757, 1.422, 13.718], [3.644, 0.997, 6.579], [3.87, 9.921, 6.149], [9.304, 4.615, 6.14], [4.338, 3.114, 11.456], [1.226, 3.705, 5.389], [8.939, 6.121, 9.389], [7.701, 4.984, 11.636], [8.76, 9.914, 6.322], [3.258, 1.998, 5.333], [0.207, 10.23, 9.65], [6.799, 2.753, 17.102], [5.967, 2.144, 9.65], [1.594, 5.639, 14.916], [8.486, 8.348, 12.742], [2.073, 2.758, 8.256], [8.793, 4.527, 15.412], [3.596, 9.252, 21.044], [7.442, 8.453, 14.431], [8.643, 7.954, 19.159], [1.844, 8.138, 21.33], [2.228, 7.954, 18.98], [10.758, 3.42, 17.69], [4.917, 4.344, 15.426], [1.146, 8.142, 15.938], [5.277, 7.991, 19.153], [8.805, 0.26, 19.017], [5.535, 1.663, 14.794], [2.071, 9.132, 17.45], [3.66, 6.278, 18.849], [5.246, 2.221, 19.263], [10.595, 0.225, 22.433], [8.843, 4.322, 22.859], [5.342, 4.322, 22.866], [7.023, 7.867, 17.129], [8.846, 1.517, 22.808], [1.846, 9.576, 22.856], [8.204, 5.198, 18.162], [1.973, 5.132, 19.529], [8.893, 9.437, 15.7], [10.594, 9.252, 21.043], [8.843, 9.574, 22.858], [5.344, 6.765, 22.809], [3.596, 5.472, 22.435], [10.591, 1.475, 20.848], [3.596, 0.222, 22.435], [1.841, 6.766, 22.802], [9.488, 6.88, 14.72], [1.84, 1.518, 22.805], [10.444, 1.474, 18.611], [8.49, 9.266, 17.717], [7.008, 6.464, 14.582], [7.094, 0.223, 22.435], [3.597, 4.003, 21.044], [8.842, 2.887, 21.333], [6.656, 10.348, 17.761], [7.09, 4.003, 21.045], [3.596, 1.476, 20.853], [5.345, 9.573, 22.862], [8.713, 3.681, 17.12], [7.089, 6.726, 20.853], [0.545, 10.26, 17.807], [7.092, 9.254, 21.043], [2.771, 5.034, 17.19], [10.594, 6.725, 20.848], [8.843, 8.138, 21.332], [7.093, 5.471, 22.437], [4.024, 9.205, 14.104], [8.07, 2.288, 14.098], [9.278, 0.787, 14.752], [7.512, 10.499, 13.921], [5.212, 8.971, 17.232], [1.847, 4.324, 22.858], [3.595, 6.726, 20.851], [5.348, 1.516, 22.811], [5.378, 5.354, 18.818], [8.846, 6.764, 22.802], [3.614, 5.857, 15.537], [6.989, 6.567, 18.769], [10.595, 4.0, 21.043], [5.344, 8.135, 21.334], [1.846, 2.887, 21.331], [10.595, 5.472, 22.432], [9.394, 1.608, 16.634], [7.128, 1.481, 18.799], [8.737, 2.711, 19.119], [5.343, 2.885, 21.335], [7.093, 1.477, 20.851], [5.307, 2.808, 16.106], [5.739, 9.161, 15.297], [10.67, 6.017, 17.212], [3.477, 9.672, 16.083], [1.227, 4.818, 18.038], [2.685, 10.215, 12.929], [0.236, 0.638, 13.406], [0.46, 6.643, 15.622], [3.654, 1.558, 18.749], [2.013, 2.084, 19.052], [4.033, 6.827, 12.038], [3.976, 2.157, 17.095], [3.691, 10.39, 18.469]]}, "run_times": ["melt and quench of 2 cells with the learned potential PET-MAD, 64 runs (157 atoms): 1,964 to 4,456 s each on 4 vCPUs (AMD EPYC, Intel Xeon).", "r²SCAN relaxation, 128 runs (157 atoms): 90 to 927 s each on 16 vCPUs (AMD EPYC, Intel Xeon).", "HSE06 single point, 4 runs (157 atoms): 409 to 701 s each on 16 vCPUs (AMD EPYC)."]}